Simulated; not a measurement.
{"formula": "Ba4GeSb4", "space_group": "P4_2/nmc", "property": "electric field gradients and quadrupole couplings", "method": {"name": "r²SCAN+rVV10", "program": "dft", "known_error": "In our tests on 74 crystals, 83 quadrupole couplings of various elements lay typically 10% from the measured ones, and within 25% four times in five, though small ones can be far off."}, "notes": ["The gradients are for atoms at rest. Vzz is the tensor's principal value of largest size. A coupling is the size of eQVzz/h, for the isotope's tabulated quadrupole moment Q (Stone, IAEA, INDC(NDS)-0833, 2021).", "Spin–orbit coupling is left out, which can move the gradients at and beside Sb. In our tests it moved some heavy elements' by next to nothing, and Bi's in Bi₂Se₃ by over half."], "caution": "The crystal's structure or ground state is in some doubt; see the notes after the results.", "values": {"sites": {"Ba": {"Vzz_1e21_V_per_m2": -3.93, "asymmetry": 0.62, "isotope": "137Ba", "quadrupole_coupling_size_MHz": 22.4, "highest_NQR_line_MHz": 11.9}, "Ge": {"Vzz_1e21_V_per_m2": -0.07, "asymmetry": 0.0, "isotope": "73Ge", "quadrupole_coupling_size_MHz": 0.33, "highest_NQR_line_MHz": 0.055}, "Sb": {"Vzz_1e21_V_per_m2": 41.1, "asymmetry": 0.23, "Vzz_axis": "towards a neighbouring Ge", "isotope": "121Sb", "quadrupole_coupling_size_MHz": 540, "highest_NQR_line_MHz": 160}}}, "structure": {"origin_choice": 2, "cell": {"a": 9.939, "c": 7.187}, "sites": [["Ba", "8g", 0.25, 0.0134, 0.5552], ["Ge", "2a", 0.75, 0.25, 0.75], ["Sb", "8g", 0.25, 0.521, 0.0465]], "relaxed_in": "r²SCAN+rVV10", "starting_structure": "a calculated one from the Alexandria database"}, "ground_state": {"method": "r²SCAN+rVV10", "program": "dft", "energy_above_hull_meV_per_atom": 31, "magnetic_order": "none"}, "notes_on_the_results": {"notes": ["By Löwdin's projections, Sb's p orbital along the axis of Vzz holds 0.95 electrons, and the two across it 1.43 each on average. These counts move charge from anions to cations, so they compare only between sites with like neighbours, and to about 0.03 electron. In our tests such counts followed large changes of a gradient, but not always those of about 10%.", "The remaining notes are on the crystal's structure and ground state.", "In r²SCAN+rVV10, a gap as narrow as this crystal's is often half the real one, or less.", "Spin–orbit coupling takes the ground state's density of states at the Fermi level from 0.00 to 0.05 per eV per atom."]}, "run_times": {"this_property": ["r²SCAN+rVV10 single point with electric field gradients, 2 runs (18 atoms): 23 s (300 k-points) and 25 s (175 k-points) on 16 vCPUs (Intel Xeon).", "r²SCAN+rVV10 single point (18 atoms, 175 k-points): 25 s on 16 vCPUs (Intel Xeon).", "Together these used 19 vCPU-minutes."]}}